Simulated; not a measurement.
{"formula": "Sr2Ca2Zn", "space_group": "I4/mmm", "property": "optical response and colour of a metal", "method": {"name": "r²SCAN", "program": "dft", "known_error": "In our tests on 21 metals, its reflectance near 633 nm missed the measured one by 4 percentage points in the median, but by 19 to 28 in copper, TiN and AuAl₂, and in an earlier test by 38 in VN."}, "notes": ["The spectrum is that of independent particles, without local fields or spin–orbit coupling. The free electrons' damping isn't calculated, but taken as 0.1 eV. The transitions between bands are smeared by 0.1 eV, and their lifetimes, which would smooth peaks and dips, are left out.", "A reflectance is a flat surface's at normal incidence, and the colour is that of its mirror reflection in daylight. They and ε are means over polarisations. The film is free-standing and has that mean ε, and the sunlight is AM1.5G. The sphere is far smaller than the wavelength, and a value for a range is a mean over photon energy. The dip is the lowest clear local minimum from 390 to 750 nm, and its place is only rough.", "These are the figures of the magnetic order that is given, and can change much with that order. The plasma energy and colour can be far off if the moments are false.", "The lowest plasmon is taken as the first energy at which ε₁ rises through zero with an ε₂ under 2, or under 5 if that zero is sharp. The strongest peak of energy loss can lie far higher. Over 8 eV ε₁ often grazes zero, so the plasmon can be many eV wide, and another zero could have counted. Its energy hasn't been tested against measurement."], "caution": "The crystal's structure or ground state is in some doubt; see the notes after the results.", "structure": {"cell": {"a": 3.954, "c": 25.477}, "sites": [["Sr", "4e", 0, 0, 0.4268], ["Ca", "4e", 0, 0, 0.1951], ["Zn", "2a", 0, 0, 0]], "relaxed_in": "r²SCAN", "starting_structure": "a calculated one from the Alexandria database"}, "values": {"unscreened_plasma_energy_of_free_electrons_eV": 3.57, "least_unscreened_plasma_energy_over_polarisations_eV": 3.45, "polarisation_of_plasmon_and_onset": "none, as they are those of the mean ε", "lowest_plasmon_eV": 8.76, "interband_onset_eV": null, "reflectance_percent": {"450 nm": 45, "550 nm": 71, "633 nm": 75, "650 nm": 76}, "permittivity_at_633_nm": {"ε1": -8.7, "ε2": 4.6}, "dip_in_reflectance": {"wavelength_nm": 460, "reflectance_percent": 44}, "interband_ε2": {"0.5 eV": 65, "0.75 eV": 39, "1 eV": 20, "1.25 eV": 17, "1.5 eV": 9.9, "2 eV": 4.2, "3 eV": 3.6, "5 eV": 2.9}, "plasmonic_quality_−ε1/ε2_at_633_nm": 1.9, "colour_CIELAB": {"L*": 87, "a*": -4, "b*": 22, "C*": 22}, "sunlight_absorbed_by_an_opaque_piece_percent": 30, "daylight_through_a_10_nm_film_percent": 64, "width_of_hyperbolic_range_eV": 0.0, "absorption_of_a_small_sphere_in_water_um2_per_um3": {"400 to 700 nm": 61, "700 to 1350 nm": 6.1}, "mean_interband_ε2_from_800_to_2500_nm": 27}, "ground_state": {"method": "r²SCAN", "program": "dft", "energy_above_hull_meV_per_atom": 39, "magnetic_order": "ferromagnetic", "kind_of_order_is_decided_in_this_method": false}, "notes_on_the_results": {"notes": ["The free electrons' plasma energy is 3.57 eV (3.4 across c and 3.8 along c). The mean ε₁ first rises through zero at 4.09 eV, but with an ε₂ of 2.0 that is too damped to count as a plasmon. With such a loss a zero counts only if its width is under a fifth of its energy, and this one's width is 2.11 eV. The lowest zero that is sharp, or has little loss, is the plasmon at 8.76 eV. By axis, the lowest plasmons are: none under 8 eV (a zero at 4.16 eV is too damped) across c and 3.88 eV along c.", "Up to 8 eV, the mean ε₂ of the transitions between bands has local peaks of 3.7 at 2.9 eV and 3.6 at 5.5 eV. It is already over 1 at 0.3 eV, the lowest energy that is looked at, so no onset is given. A clear window, in which it stays under 1 just above the plasmon, is looked for only where the plasmon lies under 5 eV.", "At 633 nm, depending on the polarisation, it reflects 77% across c and 71% along c, a contrast of 7 points by the unrounded values.", "Between 0.5 and 5 eV, a small sphere of it in water absorbs with its most prominent peak at 3.40 eV, where its cross-section for each volume is 115 μm² per μm³ and ε is −2.2 + 2.2i for the polarisation that absorbs most. The sphere's plasmon needs ε₁ near −3.5 and a small ε₂.", "From 4.63 eV to 5.36 eV, ε₁ is negative for one polarisation and positive for another, and that is the widest of several such stretches. But to count as hyperbolic it has to be larger in size than ε₂ in both, and no such range is 0.05 eV wide. Within that stretch it comes nearest at 4.96 eV, where ε is −0.31 + 2.8i across c and 0.42 + 3.1i along c.", "The remaining notes are on the crystal's structure and ground state.", "The magnetic order is undecided, since a rougher run with opposed spins, which are slight within the atomic spheres, ended near or below parallel spins and wasn't followed up. DFT often gives a metal weak moments that the real one lacks, so this one's may not be real."]}, "run_times": {"this_property": ["r²SCAN single point with independent-particle optics (5 atoms, 484 k-points, 242-point k-mesh for the optics, 101 bands, k·p interpolation between the k-points, spin-polarised): 2.4 min on 4 vCPUs (AMD EPYC)."]}}